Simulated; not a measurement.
{"step": "CH3CCH* → CH3CC* + H*", "face": "Mo(111)", "about": "Part of a network of reactions for the thermal atomic layer deposition of Mo on itself. The slab was cut from the crystal at rev-vdW-DF2's lattice (a = 3.149 Å), and is 9.7 Å thick, with its lowest 50% of atoms held. In rev-vdW-DF2 its surface energy is 8% above that of the lowest face that was tried, (110). In rev-vdW-DF2's tests of this slab with Cl, CO and an adatom, a finer k-mesh than the energies' moved an energy of adsorption by up to 0.03 eV (1.5%), a wider cell (where the site was the same) by 0.010 eV (0.6%), and more held layers by 0.06 eV (3.7%), where the percentages are of those energies' mean size.", "method": "Plane-wave PAW DFT in our DFT code. rev-vdW-DF2 made the structures and vibrations, from starts that learned potentials proposed, and r²SCAN+rVV10, optB88-vdW and RPBE are single points on those structures. optB88-vdW is close kin to rev-vdW-DF2, so their agreement shows little, and RPBE has no dispersion, so it binds large fragments too weakly. A star marks what is adsorbed. Each fragment is alone in its cell on a clean face, where a film that grows is crowded and rough. Energies are electronic, with no zero-point energy unless they say so. The slab is Mo84, with its lowest 42 atoms held, in a cell of 1.20 nm² by 27.5 Å, with a dipole correction. Its k-mesh is 2×2 shifted for structures and 3×3 shifted for energies, which are extrapolated from a Gaussian smearing of 0.2 eV. Each energy had a search for lower electronic states. rev-vdW-DF2's also tested for a magnet, and the other methods have spin only where it found one. Wavenumbers are with the slab held still, so by the reduced mass the stretch of a bond to one of its atoms is too low, by up to about half where that atom is much the lighter. Reactants and products are each at their lowest found, and apart, from runs that aren't among those timed here. Free molecules and solids were relaxed in rev-vdW-DF2 too, in cells and meshes of their own, and each method has one cutoff for them and the slab. Atoms count as bonded within 1.22 times the sum of their covalent radii plus 0.1 Å, and hollows of different stacking aren't told apart.", "search": "The learned potential PET-MAD began 18 scans and 40 guesses with the bonds half made, and refined the lowest, which it also tried at 24 other places. Another learned potential climbed from 32 copies of the lowest tops. DFT tried 1 of the lowest paths, and a lower one may exist. Moves between sites and conformers are taken to be faster than the step. One calculator jumped between all these structures, which is the likely cause of any warning on its trajectory's energy.", "known_errors": ["Against 15 barriers of small molecules on Ru, Rh, Ir and NiAl, derived from measurements (three are those of functionals that match molecular beams, one of them RPBE), the mean absolute error was 0.41 eV (46% of the mean size) in rev-vdW-DF2, 0.50 (55%) in r²SCAN+rVV10, 0.35 (39%) in optB88-vdW and 0.16 (18%) in RPBE. On average rev-vdW-DF2 put the 7 from the gas 0.56 eV (77%) too low, the 5 splittings on the surface 0.29 eV (31%) too low and the 3 recombinations 0.28 eV (22%) too high. In rev-vdW-DF2, 29 differences between them of over 0.2 eV (0.87 on average) were 58% off, and 86% had the right sign. So rev-vdW-DF2 missed our pass mark (0.2 eV and 25%, with differences under 50% off and 85% right in sign). RPBE met it. Trends between faces are barely tested. No measured case had a halogen, a precursor or a large ligand, or was on Mo or a silicide.", "A random 162 steps were searched again on PET-MAD alone, about three times as hard and from another seed. In rev-vdW-DF2 its top was over 0.1 eV lower (about 14% of a typical barrier) in 24, and that much higher in 11. Only 10 of the lower ones were converged saddles that lead to the products, and those were at most 0.5 eV lower.", "As a test of the program alone, VASP made r²SCAN+rVV10 single points on the same structures for 1099 steps of smaller fragments without spin. Its barriers differed from our DFT code's by a mean 0.004 eV (0.6% of their mean size), and by at most 0.03."], "outcome": "The top is a saddle that was converged on DFT's forces, with a negative curvature along its mode. DFT relaxations from its two sides gave the structures before and after it. Those could stop at 0.05 eV/Å, so either may be a shelf and no true minimum.", "top_above_the_reactants_eV": {"rev-vdW-DF2": 0.54, "r²SCAN+rVV10": 0.56, "optB88-vdW": 0.58, "RPBE": 0.55, "range": "0.04 eV, 7% of their mean size (0.04 eV without RPBE)"}, "top_above_the_free_molecule_eV": {"rev-vdW-DF2": -2.65, "r²SCAN+rVV10": -2.94, "optB88-vdW": -2.38, "RPBE": -1.48, "range": "1.46 eV, 62% of their mean size (0.56 eV without RPBE)", "signs": "agree"}, "reaction_energy_eV": {"rev-vdW-DF2": -0.34, "r²SCAN+rVV10": -0.4, "optB88-vdW": -0.35, "RPBE": -0.37, "range": "0.06 eV, 16% of their mean size (0.06 eV without RPBE)", "signs": "agree"}, "rates": {"about": "By transition-state theory, at kT/h over the highest in free energy of the top and the two sides, with no tunnelling, diffusion or count of equivalent paths. Where two fragments meet, a constant is per site, and is to be multiplied by both coverages. The adsorbate's atoms vibrate harmonically on a rigid slab, with imaginary modes and those under 50 cm⁻¹ raised to that, which understates the entropy of what is loosely bound.", "°C": [200, 300, 400], "forward": {"rev-vdW-DF2_zero_point_change_to_the_top_eV": -0.13, "rev-vdW-DF2_prefactor_over_the_top_at_300_°C_per_s": "1.3e+13", "log10_rate_constant_per_s": {"rev-vdW-DF2": [8.6, 9.5, 10.1], "r²SCAN+rVV10": [8.4, 9.3, 9.9], "optB88-vdW": [8.3, 9.2, 9.8], "RPBE": [8.5, 9.4, 10.0], "range": [0.3, 0.3, 0.3], "range_without_RPBE": [0.3, 0.3, 0.3]}}, "backward": {"rev-vdW-DF2_zero_point_change_to_the_top_eV": -0.02, "rev-vdW-DF2_prefactor_over_the_top_at_300_°C_per_s": "8.1e+12", "log10_rate_constant_per_s": {"rev-vdW-DF2": [3.7, 5.3, 6.5], "r²SCAN+rVV10": [2.8, 4.6, 5.9], "optB88-vdW": [3.2, 5.0, 6.2], "RPBE": [3.2, 4.9, 6.2], "range": [0.9, 0.7, 0.6], "range_without_RPBE": [0.9, 0.7, 0.6]}}, "from_the_gas": {"about": "Of an ideal gas that is trapped at every collision, and then either leaves or takes this step, on 15 sites a nm².", "collisions_per_site_and_s_at_10_Pa": [13000.0, 12000.0, 11000.0], "log10_chance_per_collision": {"rev-vdW-DF2": [0.0, 0.0, 0.0], "r²SCAN+rVV10": [0.0, 0.0, 0.0], "optB88-vdW": [0.0, 0.0, 0.0], "RPBE": [0.0, 0.0, 0.0], "range": [0.0, 0.0, 0.0], "range_without_RPBE": [0.0, 0.0, 0.0]}}}, "in_rev-vdW-DF2": {"apart": {"CH3CCH*": "C to 4 Mo (×2); C to 1 Mo", "CH3CC*": "C to 4 Mo (×2); C to 1 Mo", "H*": "H to 2 Mo"}, "along_the_path": {"before": {"eV_against_the_top_on_the_structures_mesh": -0.54, "parting_C1–H2_Å": 1.14, "bonded": "C to 4 Mo (×2); C to 1 Mo"}, "top": {"eV_against_the_top_on_the_structures_mesh": 0.0, "parting_C1–H2_Å": 1.57, "bonded": "C to 4 Mo (×2); H to 1 Mo; C to 1 Mo"}, "after": {"eV_against_the_top_on_the_structures_mesh": -0.93, "parting_C1–H2_Å": 2.79, "bonded": "C to 4 Mo (×2); H to 2 Mo; C to 1 Mo"}}, "at_the_top": {"bonds_to_the_slab_Å": {"C1–Mo(s)": [2.17, 2.21, 2.23, 2.29], "H2–Mo(s)": [1.79], "C3–Mo(s)": [2.26, 2.29, 2.39, 2.47], "C4–Mo(s)": [2.6]}, "own_bonds_Å": {"C1–C3": 1.46, "C3–C4": 1.54, "C4–H5": 1.1, "C4–H6": 1.12, "C4–H7": 1.1}, "bader_charge_e": -1.57, "bader_charges_e": {"C1": -0.78, "H2": -0.19, "C3": -0.59, "C4": -0.05, "H5": 0.03, "H6": -0.04, "H7": 0.05}, "work_function_eV": {"clean": 4.27, "with_it": 4.05}, "d_band_centre_of_the_bonded_atoms_when_clean_eV": -0.16, "largest_move_of_a_slab_atom_Å": 0.11, "wavenumbers_cm-1": "980i 121 188 213 273 338 352 416 502 654 829 911 1004 1085 1332 1354 1447 1691 2694 2917 2970", "structure_Å": "C1 0.00 0.00 0.51; H2 0.30 -1.35 1.27; C3 1.32 0.58 0.75; C4 2.03 0.26 2.07; H5 1.70 -0.69 2.53; H6 3.15 0.29 2.04; H7 1.81 1.08 2.78; Mo(s) 0.84 -0.16 -1.48; Mo(s) -1.83 0.40 -0.67; Mo(s) -0.84 -2.01 0.06; Mo(s) -0.03 2.24 0.03; Mo(s) 2.53 1.89 -0.69; Mo(s) 3.33 -0.68 0.04"}}, "notes": ["No barrier was sought between the gas and its adsorbed state."], "run_times": ["a search for a fragment's poses with the learned potential PET-MAD (91 atoms): 499 s on 16 vCPUs (AMD EPYC).", "a search for a step's saddles with the learned potential PET-MAD (91 atoms): 609 s on 16 vCPUs (AMD EPYC).", "rev-vdW-DF2 search for a saddle and its ends in our DFT code, with the learned potential PET-MAD choosing the steps (91 atoms): 719 s on 16 vCPUs (Intel Xeon).", "rev-vdW-DF2 relaxation of a slab in our DFT code (84 atoms): 71 s on 16 vCPUs (Intel Xeon).", "rev-vdW-DF2 single point on a slab in our DFT code, with a search for lower electronic states, 3 runs (84 to 91 atoms): 73 to 996 s each on 16 vCPUs (AMD EPYC, Intel Xeon).", "r²SCAN+rVV10 single point on a slab in our DFT code, with a search for lower electronic states, 2 runs (84 to 91 atoms): 220 to 400 s each on 16 vCPUs (AMD EPYC, Intel Xeon).", "optB88-vdW single point on a slab in our DFT code, with a search for lower electronic states, 2 runs (84 to 91 atoms): 70 to 141 s each on 16 vCPUs (AMD EPYC, Intel Xeon).", "RPBE single point on a slab in our DFT code, with a search for lower electronic states, 2 runs (84 to 91 atoms): 80 to 249 s each on 16 vCPUs (AMD EPYC, Intel Xeon).", "searches for saddles and their ends with a learned potential, and not DFT (91 atoms): 15 s on one shared H100.", "rev-vdW-DF2 force constants of an adsorbate by finite differences in our DFT code, 2 runs (91 atoms): 540 to 578 s each on 16 vCPUs (AMD EPYC)."]}